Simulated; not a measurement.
{"material": "amorphous As₃₂Ge₃₂Se₃₆", "family": "selector and phase-change alloys", "design": {"base": "Se", "second": "Ge", "second_percent": 32, "third": "As", "third_percent": 32, "fourth": null, "fourth_percent": 0}, "nominal_atomic_percent": {"As": 32.0, "Ge": 32.0, "Se": 36.0}, "method": "One cell of this glass, which learned potentials quenched from the melt and DFT then relaxed. One cell's values scatter about the glass's. The melts were cooled under a load, which was chosen to bring six trial glasses near their measured densities. So fast a quench leaves more disorder than a real glass has, and the composition may really crystallise or unmix. VASP then calculated the cells in r²SCAN+rVV10 at one k-point, without spin. A cell counts as relaxed if no force is over 0.15 eV/Å. A learned potential proposes how the ions follow a strain or a field, and directions in which it slides are pinned. That can leave one cell's modulus a fifth too high. The moduli are Voigt's averages, an upper bound. Neighbours are counted within 0.4 Å of the sum of their covalent radii but not across four-membered rings, and their means are over the atoms. The mean bond length averages each kind of bond's median. The formation energy is from the elements' crystals and molecules, whose runs had their own cutoff and k-meshes, with no correction. The electrons' responses are plain r²SCAN's. The spectrum is of independent electrons on a finer mesh, with the empty bands raised by HSE06's shift. Tauc's line is fitted where α is 100,000 to 400,000 per cm. The index is at 1550 nm, from that spectrum alone. The index leaves out the defects' absorption, below the Tauc gap or under 0.25 eV in r²SCAN. A nearly gapless cell's index can be a fifth from the others'.", "check_against_measurements": {"summary": "Against measurements on chalcogenide films and glasses, this method's mean error, and its root-mean-square error in a change, were: density 3% low and 4% (32 cases, and 1 with no value); Young's modulus 14% low and 20% (32 cases); index 7% high and 11% (18 cases); dielectric constant κ 4% high and 24% (8 cases, and 2 with no value); Tauc gap 22% low and 29% (27 cases). Over amorphous materials of all sorts, they were 1% high and 2% for 50 bond lengths, and 1% high and 13% for 53 coordination numbers. Between like materials the Tauc gap did no better than predicting no change. There were too few cases to judge dielectric constant κ. No formation energy or thermal conductivity was compared.", "properties": {"density": {"bar": "met", "least_change_taken_as_resolved": "10%"}, "Young's modulus": {"bar": "missed, with an error in a change of 20%, against a bar of 13% and 44% for predicting no change", "least_change_taken_as_resolved": "22%"}, "refractive index": {"bar": "missed, with an error in a change of 11%, against a bar of 3.5% and 22% for predicting no change", "least_change_taken_as_resolved": "13%"}, "mean bond length": {"bar": "missed, with an error in a change of 2.7% among films, against a bar of 2% and 22% for predicting no change", "least_change_taken_as_resolved": "4%"}, "mean coordination number": {"bar": "missed, with an error in a change of 13% (15% among films), against a bar of 10% and 69% for predicting no change", "least_change_taken_as_resolved": "17%"}}, "failed": {"Tauc gap, between like materials": "an error in a change of 29%, against a bar of 9% and 24% for predicting no change"}}, "atoms_in_the_cell": {"As": 32, "Ge": 32, "Se": 36}, "density_g_per_cm3": 4.689, "youngs_modulus_gpa": 30.844, "mean_coordination": 3.0, "mean_bond_length_angstrom": 2.45, "formation_energy_ev_per_atom": -0.048, "static_dielectric_constant": 16.391, "refractive_index": 3.565, "tauc_gap_ev": 1.076, "bulk_modulus_gpa": 21.081, "shear_modulus_gpa": 12.277, "electronic_dielectric_constant": 11.889, "hse06_gap_between_levels_at_gamma_ev": 0.757, "failures": [], "structure_from_the_learned_potential": {"cubic_cell_side_angstrom": 13.958, "positions_angstrom": {"As": [[10.554, 1.568, 9.068], [7.271, 0.181, 3.335], [12.205, 13.698, 8.723], [6.601, 7.906, 12.11], [12.02, 6.392, 8.462], [1.764, 9.058, 3.629], [9.618, 5.089, 12.216], [7.702, 4.401, 13.606], [12.362, 8.675, 11.515], [8.918, 13.838, 8.285], [5.773, 0.534, 5.296], [5.706, 5.815, 11.119], [7.159, 8.946, 9.876], [9.458, 7.95, 10.029], [1.917, 1.836, 4.304], [8.212, 3.549, 6.342], [6.571, 6.715, 8.975], [12.793, 7.39, 1.22], [3.492, 7.219, 6.11], [0.315, 0.845, 9.469], [0.04, 6.025, 7.025], [13.595, 3.2, 9.879], [13.344, 6.358, 11.527], [12.56, 10.79, 1.052], [9.037, 7.476, 12.389], [10.564, 1.275, 11.57], [1.714, 13.519, 3.251], [12.725, 9.04, 4.973], [8.85, 5.811, 8.89], [0.154, 6.139, 2.865], [1.215, 1.346, 7.141], [8.352, 0.365, 12.245]], "Ge": [[9.343, 9.351, 2.727], [11.648, 13.028, 11.072], [5.652, 6.247, 6.722], [4.029, 3.987, 3.828], [3.669, 1.58, 9.99], [6.903, 2.36, 12.437], [0.336, 10.089, 12.0], [12.453, 8.756, 9.045], [7.249, 6.122, 3.519], [0.791, 8.965, 0.28], [10.105, 6.892, 7.006], [11.796, 9.152, 2.695], [0.013, 3.547, 7.444], [4.041, 8.009, 3.787], [1.806, 10.034, 9.947], [10.565, 9.2, 6.179], [12.753, 13.113, 1.817], [13.375, 1.986, 4.176], [4.518, 11.455, 4.064], [11.869, 5.589, 13.467], [13.662, 3.757, 2.295], [7.952, 1.075, 6.356], [8.763, 2.434, 0.918], [5.349, 13.142, 0.029], [3.763, 13.116, 10.665], [7.276, 0.209, 10.042], [2.065, 3.496, 10.391], [3.461, 6.723, 10.62], [8.276, 3.845, 3.885], [10.423, 11.633, 0.139], [1.746, 6.298, 12.355], [12.8, 6.541, 4.928]], "Se": [[2.12, 3.145, 2.187], [2.474, 5.255, 5.249], [4.916, 1.606, 13.518], [2.32, 12.15, 9.039], [4.144, 13.349, 2.553], [2.639, 7.425, 0.251], [2.577, 10.668, 5.215], [10.526, 5.774, 4.958], [5.836, 12.192, 5.897], [9.317, 0.357, 4.54], [6.735, 2.495, 2.576], [13.708, 12.429, 12.226], [12.759, 3.412, 0.116], [12.678, 13.599, 4.148], [10.827, 13.943, 0.709], [10.069, 11.322, 11.726], [3.928, 8.928, 9.869], [12.17, 2.496, 6.189], [8.926, 10.345, 4.859], [5.858, 12.319, 9.813], [3.306, 12.323, 12.821], [8.41, 10.874, 1.136], [10.182, 3.671, 2.517], [4.964, 6.069, 2.551], [6.03, 2.413, 10.012], [2.936, 5.155, 8.881], [5.819, 3.88, 6.473], [3.573, 1.38, 7.624], [0.633, 9.224, 8.077], [7.275, 7.446, 5.507], [1.84, 10.536, 1.763], [2.389, 4.041, 12.673], [8.397, 7.315, 1.853], [5.547, 9.668, 2.93], [0.807, 0.198, 1.129], [11.005, 10.479, 8.125]]}}, "structure_relaxed_by_dft": {"cubic_cell_side_angstrom": 13.888, "positions_angstrom": {"As": [[10.463, 1.68, 9.116], [7.512, 0.05, 3.347], [12.073, 13.712, 8.722], [6.672, 8.021, 12.051], [11.994, 6.413, 8.416], [1.763, 9.096, 3.686], [9.384, 4.983, 12.109], [7.506, 4.457, 13.608], [12.416, 8.745, 11.438], [8.857, 13.827, 8.355], [5.903, 0.48, 5.19], [5.742, 5.891, 11.111], [7.263, 8.942, 9.756], [9.524, 7.869, 9.96], [1.498, 1.824, 4.403], [8.251, 3.557, 6.295], [6.609, 6.704, 8.939], [12.757, 7.32, 1.106], [3.46, 7.094, 6.057], [0.313, 0.85, 9.454], [0.06, 6.012, 6.977], [13.557, 3.197, 9.898], [13.306, 6.408, 11.503], [12.348, 10.619, 0.841], [9.097, 7.431, 12.351], [10.48, 1.435, 11.625], [1.428, 13.343, 3.56], [12.662, 9.08, 4.872], [8.865, 5.739, 8.801], [0.239, 6.221, 2.775], [1.116, 1.379, 7.091], [8.287, 0.525, 12.287]], "Ge": [[9.268, 9.203, 2.666], [11.534, 13.076, 11.089], [5.623, 6.162, 6.707], [3.935, 3.744, 3.779], [3.604, 1.583, 9.962], [6.677, 2.422, 12.463], [0.491, 10.164, 11.92], [12.437, 8.788, 8.946], [7.135, 6.007, 3.5], [0.902, 8.998, 0.29], [10.077, 6.879, 6.917], [11.715, 9.013, 2.581], [13.754, 3.546, 7.398], [3.987, 7.894, 3.717], [1.789, 10.061, 9.74], [10.511, 9.179, 6.104], [12.612, 12.747, 1.97], [12.82, 1.893, 3.964], [4.658, 11.389, 3.862], [11.687, 5.473, 13.479], [13.581, 3.85, 2.434], [8.018, 1.09, 6.359], [8.869, 2.544, 0.772], [5.341, 12.908, 13.858], [3.696, 13.052, 10.617], [7.219, 0.284, 10.09], [2.082, 3.524, 10.41], [3.462, 6.777, 10.549], [8.294, 3.806, 3.819], [10.222, 11.606, 0.152], [1.777, 6.379, 12.332], [12.802, 6.588, 4.842]], "Se": [[2.043, 2.991, 2.192], [2.456, 5.106, 5.254], [4.763, 1.467, 13.463], [2.386, 12.161, 8.831], [4.408, 13.279, 2.415], [2.85, 7.545, 0.191], [2.819, 10.623, 5.215], [10.513, 5.833, 4.817], [5.926, 12.052, 5.803], [9.523, 0.375, 4.66], [6.905, 2.302, 2.467], [13.605, 12.501, 12.165], [12.753, 3.382, 0.209], [13.019, 12.668, 4.306], [10.632, 13.8, 1.096], [9.865, 11.417, 11.657], [3.903, 8.896, 9.601], [11.922, 2.577, 6.209], [8.851, 10.27, 4.77], [5.856, 12.272, 9.935], [3.136, 12.266, 12.751], [8.253, 10.619, 1.005], [10.206, 3.752, 2.44], [4.866, 5.898, 2.523], [5.955, 2.448, 9.994], [2.958, 5.143, 8.856], [5.838, 3.807, 6.394], [3.478, 1.489, 7.56], [0.567, 9.384, 7.807], [7.205, 7.386, 5.446], [1.845, 10.608, 1.866], [2.449, 4.113, 12.674], [8.262, 7.2, 1.8], [5.544, 9.481, 2.783], [0.656, 0.061, 1.342], [10.872, 10.452, 8.075]]}}, "run_times": ["melt and quench on a learned NEP in LAMMPS, and an anneal on PET-MAD-S 1.6, 6 runs (100 atoms): 907 to 1,303 s each on 4 vCPUs (AMD EPYC).", "r²SCAN+rVV10 relaxation in VASP, 6 runs (100 atoms): 483 to 2,891 s each on 16 vCPUs (AMD EPYC, Intel Xeon).", "r²SCAN response to a field in VASP, with no result: 60 s on 16 vCPUs (Intel Xeon).", "r²SCAN+rVV10 elastic constants in VASP, 6 runs (100 atoms): 678 to 1,412 s each on 16 vCPUs (AMD EPYC, Intel Xeon).", "HSE06 levels in VASP, 4 runs (100 atoms): 113 to 222 s each on 16 vCPUs (AMD EPYC, Intel Xeon).", "r²SCAN optical spectrum in VASP, 4 runs (100 atoms): 485 to 681 s each on 16 vCPUs (AMD EPYC, Intel Xeon).", "r²SCAN response to a field in VASP, 3 runs (100 atoms): 2,149 to 2,646 s each on 16 vCPUs (AMD EPYC, Intel Xeon).", "r²SCAN+rVV10 force constants in VASP, 3 runs (100 atoms): 454 to 637 s each on 16 vCPUs (AMD EPYC, Intel Xeon)."]}